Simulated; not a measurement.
{"formula": "PdTiO4", "space_group": "I4_1md", "property": "point defect", "of": {"defect": "N on O's site", "site": ["O", "8b", 0, 0.306, 0.99]}, "method": {"name": "r²SCAN supercell at one k-point, searched from several starting structures in PBEsol, corrected for its size, and set against HSE06's band edges", "program": "VASP 6.6.1, with our DFT code for the band edges and the permittivity, and pydefect 0.10.1 for the correction", "known_error": "Twenty-four acceptors' levels were 0.26 eV from measured ones on average, and mostly too deep; formation energies were 0.5 eV off for Schottky and Frenkel pairs, nearly all in halides, and a like calculation of neutral oxygen vacancies was 0.8 eV off."}, "caution": "Some of these results are doubtful; see the notes after them.", "structure": {"cell": {"a": 6.477, "c": 6.044}, "sites": [["Pd", "4a", 0, 0, 0], ["Ti", "4a", 0, 0, 0.4919], ["O", "8b", 0, 0.305, 0.5038], ["O", "8b", 0, 0.306, 0.99]], "relaxed_in": "r²SCAN", "starting_structure": "a calculated one from the Alexandria database"}, "values": {"host_band_gap_eV": 2.16, "stable_charges": [1, 0, -1], "transition_levels": [{"charges": "+1/0", "above_valence_band_eV": 0.63, "below_conduction_band_eV": 1.52}, {"charges": "0/-1", "above_valence_band_eV": 2.11, "below_conduction_band_eV": 0.05}], "formation_energy_with_fermi_level_at_valence_band_top_eV": {"+1": 3.38, "0": 4.01, "-1": 6.12}, "formation_energy_with_fermi_level_in_mid_gap_eV": 4.01, "growth_for_these_energies": {"chemical_potentials_from_elements_at_0_K_eV": {"N": -1.03, "O": -0.14}, "in_equilibrium_with": ["the phases into which the crystal would decompose, in its place", "N₂ gas at 1000 K and 1 bar", "solid PdO₂ (structure by analogy)", "solid Pd₂O₃ from OQMD"]}, "unpaired_electrons": {"+1": 0, "0": 1, "-1": 0}}, "ground_state": {"method": "r²SCAN", "program": "our DFT code", "energy_above_hull_meV_per_atom": 27, "magnetic_order": "none"}, "notes_on_the_results": {"notes": ["Charges from +1 to −1 were calculated, in a supercell of 96 atoms whose images lie 11.0 Å apart. There, at one mean-value k-point, away from Γ, VASP relaxed ten defect structures with PBEsol, and then, with r²SCAN, the best at each charge that the defect held. A relaxation stops, often at its first step in the second functional, once it is predicted to gain under 4 meV more in the first or 8 meV in the second, and that gain is counted. One that runs out of steps may have up to 50 meV left. The size correction (after Kumagai and Oba) uses a static permittivity of 30 to 51 by axis. Of two sites it is on the one that is lowest at a charge of −1, by 0.61 eV in PBEsol. Its other charges were started only there, and on another site its levels may differ.", "Aligned by the mean electrostatic potential, HSE06's valence-band top lies 0.95 eV below r²SCAN's, and its conduction-band bottom 0.40 eV above r²SCAN's, whose gap is 0.81 eV with the supercell's settings. Unless it is said below, a deep level stays put while those edges move, so its depth changes by that edge's shift.", "At a charge of −1, it has 1 Ti at 1.90 Å and 2 Pd at 1.93 to 2.00 Å, where O had 1 Ti at 1.96 Å and 2 Pd at 1.98 to 2.01 Å. At a charge of 0, with one unpaired electron and 77% of the atoms' spin on one N, it has 2 Pd at 1.92 to 1.97 Å and 1 Ti at 2.16 Å, where O had 1 Ti at 1.96 Å and 2 Pd at 1.98 to 2.01 Å. At a charge of +1, it has 2 Pd at 1.88 to 1.93 Å and 1 Ti at 2.18 Å, where O had 1 Ti at 1.96 Å and 2 Pd at 1.98 to 2.01 Å.", "By these energies the crystal can't form from O₂ at 1000 K and 1 bar (−1.10 eV for O), so, of the growths that its competing phases allow, the one that needs the least of that gas is taken, whether or not it is the best. These energies put the crystal 27 meV per atom above its competing phases of other formulas, which is within the functional's error, so it is taken as level with them, which narrows the chemical potentials' range or fixes them.", "Not every starting structure settled in the search for a distortion that traps a hole at a charge of −1, so a lower state at a charge of 0 may have been missed.", "The level (+1/0) lies inside r²SCAN's own valence band, and would leave the gap if it moved with that edge to HSE06's. The level (0/−1) lies inside r²SCAN's own conduction band, and would leave the gap if it moved with that edge to HSE06's. The level (0/−1) lies so near the conduction-band bottom that the charge −1 may not be stable. Only the nearest neighbours are listed, so longer bonds may be left out.", "The remaining notes are on the crystal's structure and ground state.", "In our tests on compounds of Rh, Ir, Pd, Pt or Au with oxygen or a halogen, so narrow a gap in r²SCAN was typically 45 to 65% narrower than HSE06's, which may itself be too wide."]}, "run_times": {"this_property": ["Our DFT code, r²SCAN single point (12 atoms, 72 k-points): 9 s on 4 vCPUs (Intel Xeon).", "Our DFT code, HSE06 single point with band energies (12 atoms, 5×5×5 k-mesh, bands at 5 k-points): 54 s on 16 vCPUs (Intel Xeon).", "Our DFT code, r²SCAN single point with band energies (12 atoms, 192 k-points, bands at 4 k-points): 11 s on 4 vCPUs (Intel Xeon).", "Our DFT code, r²SCAN DFPT Γ-point phonons, permittivity and Born charges with their ground state (12 atoms, 192 k-points, further k-points of its own for the field's response): 56 s on 16 vCPUs (Intel Xeon).", "pydefect, finite-size charge corrections, 9 runs: 2 to 3 s each on 4 vCPUs (Intel Xeon), summing to 19 s.", "Its runs, timed or not, include those on the perfect crystal, and any on an element, but not those behind its hull of competing phases."]}}